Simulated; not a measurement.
{"formula": "Na5Ho4Si4O16F", "space_group": "I-4", "property": "Bader charges", "method": {"name": "r²SCAN, with Bader's analysis of the density", "program": "our DFT code", "known_error": "In our tests on ten compounds of lanthanides with 4f in the core, our DFT code's charge on the lanthanide was 0.03 to 0.08 e higher than VASP's, and no other element's differed by more."}, "notes": ["A Bader charge is not an oxidation state: in a salt it's usually smaller, and in an alloy it also counts how the atoms share the space.", "Our own script averages the atoms' charges, and gives any maximum of the density on a bond between two like atoms of a non-metal or metalloid to those atoms.", "The remaining notes are on the crystal's structure and ground state.", "Ho is calculated as trivalent, with its 4f electrons held in the core, so their moment and levels are left out. Its PAW file is pslibrary's, regenerated with an added f projector that was set by agreement with VASP.", "The gap in r²SCAN is usually too narrow, but the 4f levels that are left out, above all Pr's and Tb's, can really lie inside a wide gap, and make the real one narrower still."], "structure": {"cell": {"a": 11.491, "c": 5.382}, "sites": [["Na", "2a", 0, 0, 0], ["Na", "8g", 0.0892, 0.3947, 0.4903], ["Ho", "8g", 0.1153, 0.8182, 0.4757], ["Si", "8g", 0.1041, 0.2469, 0.9886], ["O", "8g", 0.0333, 0.2063, 0.7412], ["O", "8g", 0.0489, 0.1852, 0.2331], ["O", "8g", 0.1102, 0.3878, 0.0169], ["O", "8g", 0.2036, 0.7629, 0.0693], ["F", "2b", 0, 0, 0.5]], "relaxed_in": "r²SCAN", "starting_structure": "a calculated one from the Materials Project"}, "values": {"mean_charges_e": {"Na": 0.89, "Ho": 2.25, "Si": 3.3, "O": -1.61, "F": -0.85}, "mean_basin_volumes_Å3": {"Na": 8.4, "Ho": 12.4, "Si": 2.7, "O": 15.1, "F": 11.4}}, "ground_state": {"method": "r²SCAN", "program": "our DFT code", "energy_above_hull_meV_per_atom": 0, "magnetic_order_without_4f_moments": "none"}, "run_times": {"this_property": ["Our DFT code, r²SCAN single point with Bader charges (30 atoms, 160 k-points): 25 s on 16 vCPUs (AMD EPYC)."]}}